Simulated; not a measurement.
{"formula": "MgMn4GaC2", "space_group": "P-6m2", "property": "electric field gradients and quadrupole couplings", "method": {"name": "r²SCAN", "program": "dft", "known_error": "In our tests on 74 crystals, none a known magnet or with a U, 83 quadrupole couplings lay typically 10% from the measured ones, but small ones can be far off, and in four salts with nearly degenerate d orbitals Fe's Mössbauer splittings were mostly 1.6 to 3 times too large."}, "notes": ["The gradients are for atoms at rest. Vzz is the tensor's principal value of largest size. A coupling is the size of eQVzz/h, for the isotope's tabulated quadrupole moment Q (Stone, IAEA, INDC(NDS)-0833, 2021). A site's number counts its element's sites in the structure's order.", "The gradients are those of the magnetic state, whose order, uneven filling of the orbitals or slight distortion can give a site a gradient or an asymmetry that the structure's symmetry forbids. Where it makes a site's atoms differ, the largest is given. An NQR line leaves out the hyperfine field of that order, which would split it.", "The remaining notes are on the crystal's structure and ground state.", "r²SCAN can give a metal moments that are too large, or that the real one lacks, and can choose the wrong order."], "values": {"sites": {"Mg": {"Vzz_1e21_V_per_m2": -1.02, "asymmetry": 0.0, "isotope": "25Mg", "quadrupole_coupling_size_MHz": 4.93, "highest_NQR_line_MHz": 1.48}, "Mn1": {"Vzz_1e21_V_per_m2": -0.57, "asymmetry": 0.0, "isotope": "55Mn", "quadrupole_coupling_size_MHz": 4.52, "highest_NQR_line_MHz": 1.36}, "Mn2": {"Vzz_1e21_V_per_m2": 0.85, "asymmetry": 0.0, "isotope": "55Mn", "quadrupole_coupling_size_MHz": 6.82, "highest_NQR_line_MHz": 2.05}, "Ga": {"Vzz_1e21_V_per_m2": -9.9, "asymmetry": 0.0, "Vzz_axis": "along c", "isotope": "69Ga", "quadrupole_coupling_size_MHz": 40.9, "highest_NQR_line_MHz": 20.5}, "C": {"Vzz_1e21_V_per_m2": 0.47, "asymmetry": 0.0}}}, "structure": {"cell": {"a": 2.928, "c": 13.023}, "sites": [["Mg", "1a", 0, 0, 0], ["Mn", "2g", 0, 0, 0.3427], ["Mn", "2h", "1/3", "2/3", 0.1816], ["Ga", "1d", "1/3", "2/3", 0.5], ["C", "2i", "2/3", "1/3", 0.2596]], "relaxed_in": "r²SCAN", "starting_structure": "a calculated one from the Open Quantum Materials Database"}, "ground_state": {"method": "r²SCAN", "program": "dft", "energy_above_hull_meV_per_atom": 28, "magnetic_order": "antiferromagnetic"}, "notes_on_the_results": {"notes": ["By Löwdin's projections, Ga's p orbital along the axis of Vzz holds 1.02 electrons, and the two across it 0.71 each on average. These counts move charge from anions to cations, so they compare only between sites with like neighbours, and to about 0.03 electron. In our tests such counts followed large changes of a gradient, but not always those of about 10%.", "At Mg, Mn1, Mn2 and C, a coarser mesh of k-points may change the gradient by up to a quarter, or by 0.04 × 10²¹ V/m² where it is small."]}, "run_times": {"this_property": ["r²SCAN single point with electric field gradients, 2 runs (8 atoms, spin-polarised): 37 s (2,420 k-points) and 83 s (5,488 k-points) on 16 vCPUs (AMD EPYC).", "r²SCAN single point (8 atoms, 1,156 k-points, spin-polarised): 32 s on 16 vCPUs (AMD EPYC).", "Together these used 41 vCPU-minutes."]}}